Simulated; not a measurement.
{"formula": "Ca12MgCu5", "space_group": "Immm", "property": "relaxed structure and formation energy", "method": {"name": "r²SCAN", "program": "dft", "known_error": "On alloys and other crystals with few anions or none in our tests, it missed measured formation enthalpies by 0.05 eV per atom and volumes by 1.5% on average. Its competing phases and elements may have used any of our builds. Put on one zero, their energies agreed within 0.13 meV per atom in nine of ten, but about one magnetic run in fifty ended in another state."}, "notes": ["A learned potential took the relaxation's first steps, and DFT finished it. No distortion of lower symmetry was looked for, except any that an order of spins or orbitals brings, so the crystal may be unstable against one.", "The hull is built from a list of measured and predicted phases of these elements, in the same method. Most of those were relaxed by a learned potential and then loosely by DFT, which in a few left the potential's cell as it was.", "In our tests the cohesive energies of 22 transition metals missed by 0.4 eV per atom on average, and a compound carries its elements' errors in proportion.", "The states at the Fermi level are averaged over about 0.1 eV.", "A label such as Ca1 counts that element's sites, in the structure's order.", "The formation energy is relative to fcc Ca, hcp Mg and fcc Cu.", "Our list of phases has no other structure of this formula, so none was compared."], "structure": {"cell": {"a": 9.906, "b": 10.098, "c": 10.89}, "sites": [["Ca", "8l", 0, 0.191, 0.2813], ["Ca", "8m", 0.3069, 0, 0.1774], ["Ca", "8n", 0.2115, 0.3182, 0], ["Mg", "2a", 0, 0, 0], ["Cu", "2c", 0.5, 0.5, 0], ["Cu", "4h", 0, 0.3772, 0.5], ["Cu", "4j", 0.5, 0, 0.3886]], "relaxed_in": "r²SCAN", "before_relaxation": {"source": "a calculated one from the Alexandria database", "space_group": "Immm", "cell": {"a": 9.897, "b": 10.034, "c": 10.947}, "sites": [["Ca", "8l", 0, 0.192, 0.2751], ["Ca", "8m", 0.3063, 0, 0.1762], ["Ca", "8n", 0.2156, 0.3179, 0], ["Mg", "2a", 0, 0, 0], ["Cu", "2c", 0.5, 0.5, 0], ["Cu", "4h", 0, 0.3711, 0.5], ["Cu", "4j", 0.5, 0, 0.3866]]}}, "values": {"formation_energy_eV_per_atom": -0.043, "energy_above_hull_meV_per_atom": 38, "cohesive_energy_eV_per_atom": 2.61, "band_gap_eV": 0.0, "states_at_fermi_level_per_eV_per_atom": 0.82, "unenhanced_sommerfeld_coefficient_mJ_per_K2_per_mol_of_atoms": 1.94, "density_g_per_cm3": 2.51, "volume_Å3_per_atom": 30.26, "magnetic_order": "none", "dimensions_of_bonding": 3, "is_polar": false, "nearest_neighbours_Å": {"Cu–Cu": 2.43, "Ca–Cu": 2.99, "Ca–Mg": 3.6}, "neighbours": {"Ca1": "3 Cu (1 at 3.03, 1 at 3.06 and 1 at 3.63 Å, the nearest two 77° apart), 1 Mg at 3.62 Å and 9 Ca at 3.69 to 3.93 Å", "Ca2": "3 Cu at 2.99 Å, 1 Mg at 3.60 Å and 10 Ca at 3.69 to 3.97 Å", "Ca3": "4 Cu (2 at 3.04, 1 at 3.40 and 1 at 3.47 Å), 9 Ca at 3.67 to 3.97 Å and 1 Mg at 3.84 Å", "Mg": "12 Ca (4 at 3.60, 4 at 3.62 and 4 at 3.84 Å) [icosahedron]", "Cu1": "8 Ca (4 at 3.06 and 4 at 3.40 Å)", "Cu2 and Cu3": "1 Cu at 2.43 to 2.48 Å and 8 Ca (6 at 2.99 to 3.04 and 2 at 3.47 to 3.63 Å)"}, "lowest_mixture_of_other_formulas": [{"formula": "Ca2Cu", "space_group": "Pnma", "share_of_atoms": 0.833, "formation_energy_eV_per_atom": -0.084, "structure_is_from": "the Materials Project"}, {"formula": "CaMg2", "space_group": "P6_3/mmc", "share_of_atoms": 0.083, "formation_energy_eV_per_atom": -0.131, "structure_is_from": "the Materials Project"}, {"formula": "Ca", "share_of_atoms": 0.083}], "energy_above_that_mixture_meV_per_atom": 38}, "notes_on_the_results": {"notes": ["The relaxed crystal is itself among the listed phases, one from Alexandria.", "No moments survive from a start with parallel spins."]}, "run_times": {"relaxation_and_ground_state": ["The learned potential PET-MAD, first guess at the structure, which DFT may not use (18 atoms): 12 s on 4 vCPUs (Intel Xeon).", "r²SCAN single point, 2 runs (18 atoms): 33 s (72 k-points, light settings) and 79 s (3×3×3 k-mesh, spin-polarised) on 4 vCPUs (Intel Xeon).", "r²SCAN single point, 2 runs (18 atoms): 11 s (192 k-points) and 36 s (72 k-points, spin-polarised, light settings) on 16 vCPUs.", "r²SCAN relaxation (18 atoms, 72 k-points, 4 steps): 27 s on 16 vCPUs (Intel Xeon).", "r²SCAN single point with band energies (18 atoms, 96 k-points, bands at 90 k-points): 53 s on 16 vCPUs (Intel Xeon).", "Together these used 42 vCPU-minutes."]}}